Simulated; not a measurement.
{"formula": "Hg2P2Se6", "space_group": "C2/c", "property": "point defect", "of": {"defect": "Se vacancy", "site": ["Se", "8f", 0.2142, 0.1096, 0.1583]}, "method": {"name": "HSE06 supercell at one k-point, with the atoms held where r²SCAN+rVV10 left them after a search in PBEsol, and corrected for its size", "program": "VASP 6.6.1, with our DFT code for the band gap and the permittivities, and pydefect 0.10.1 for the correction", "known_error": "Seven anion vacancies' levels were 0.5 eV from measured ones on average."}, "notes": ["The remaining notes are on the crystal's structure and ground state.", "The gap in r²SCAN+rVV10 is typically 20 to 30% too narrow, by our tests."], "structure": {"cell": {"a": 6.572, "b": 11.445, "c": 13.691, "beta": 98.28}, "sites": [["Hg", "8f", 0.1765, 0.0918, 0.4393], ["P", "8f", 0.206, 0.2339, 0.9168], ["Se", "8f", 0.1188, 0.4186, 0.1227], ["Se", "8f", 0.1279, 0.1996, 0.6124], ["Se", "8f", 0.2142, 0.1096, 0.1583]], "relaxed_in": "r²SCAN+rVV10", "starting_structure": "a measured one from the Crystallography Open Database"}, "values": {"host_band_gap_eV": 1.9, "stable_charges": [0], "transition_levels": []}, "ground_state": {"method": "r²SCAN+rVV10", "program": "our DFT code", "energy_above_hull_meV_per_atom": 0, "magnetic_order": "none"}, "notes_on_the_results": {"notes": ["Charges from +2 to −2 were calculated, in a supercell of 60 atoms whose images lie 11.4 Å apart. There, at one mean-value k-point, away from Γ, VASP relaxed eleven defect structures with PBEsol, and then, with r²SCAN+rVV10, the best at each charge that the defect held. A relaxation stops, often at its first step in the second functional, once it is predicted to gain under 4 meV more in the first or 8 meV in the second, and that gain is counted. One that runs out of steps may have up to 50 meV left. The size correction (after Kumagai and Oba) uses a static permittivity taken as 7.7 to 17.9 by axis. In our DFT code's perturbation theory with r²SCAN a polar vibration is too near zero in frequency to fix the permittivity, and that vibration is taken as real and very soft. Of three sites it is on the one that is lowest at a charge of 0, by 0.15 and 0.41 eV in PBEsol. Its other charges were started only there, and on another site its levels may differ.", "VASP then ran HSE06 on three of the defect's structures and on the perfect cell, with the atoms held. Those are the states that were stable in r²SCAN or might become so, and the hybrid hasn't tested any other charge. The valence-band top is the perfect cell's highest level, moved by r²SCAN's step from its k-point to the true top, and the gap of 1.9 eV is HSE06's by our DFT code. These values leave out spin–orbit coupling, which narrows the ground state's gap by 0.04 eV.", "The defect is neutral at every Fermi level, with no level found in the gap. No positive state was found to be stable in the gap. No negative state was found to be stable in the gap (though the crossing (0/−2) lies only 0.04 eV inside the conduction band).", "Counting from the valence-band top, the study from r²SCAN+rVV10's energies, in the same gap, has (0/−2) at 1.74 eV.", "At a charge of 0, its nearest P (at first 2.17 Å away) moves about 0.3 Å inwards."]}, "run_times": {"this_property": ["Our DFT code, r²SCAN single point (20 atoms, 24 k-points): 17 s on 4 vCPUs (AMD EPYC).", "Our DFT code, r²SCAN single point (20 atoms, 105 k-points): 13 s on 16 vCPUs (AMD EPYC).", "Our DFT code, r²SCAN single point with band energies, 3 runs (20 atoms): from 7 s (45 k-points, bands at 4 k-points) to 27 s (24 k-points, bands at 67 k-points) on 16 vCPUs, summing to 53 s.", "Our DFT code, r²SCAN single point with band energies, 2 runs (20 atoms, 24 k-points): 19 s (bands at 5 k-points) and 24 s (bands at 8 k-points) on 4 vCPUs (AMD EPYC).", "Our DFT code, HSE06 single point with band energies (20 atoms, 30 k-points, bands at 4 k-points): 3.0 min on 32 vCPUs (Intel Xeon).", "Our DFT code, r²SCAN DFPT Γ-point phonons, permittivity and Born charges with their ground state (20 atoms, 50 k-points, further k-points of its own for the field's response): 1.8 min on 16 vCPUs (AMD EPYC).", "pydefect, finite-size charge corrections, 11 runs: 2 to 3 s each on 4 vCPUs, summing to 26 s.", "Its runs, timed or not, include those on the perfect crystal, and the semilocal search for the defect's structures."]}}